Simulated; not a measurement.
{"formula": "Ti3RhGa2", "space_group": "P4/mmm", "property": "electric field gradients and quadrupole couplings", "method": {"name": "r²SCAN", "program": "dft", "known_error": "In our tests on 74 crystals, none a known magnet or with a U, 83 quadrupole couplings lay typically 10% from the measured ones, but small ones can be far off, and in four salts with nearly degenerate d orbitals Fe's Mössbauer splittings were mostly 1.6 to 3 times too large."}, "notes": ["The gradients are for atoms at rest. Vzz is the tensor's principal value of largest size. A coupling is the size of eQVzz/h, for the isotope's tabulated quadrupole moment Q (Stone, IAEA, INDC(NDS)-0833, 2021). A site's number counts its element's sites in the structure's order.", "The gradients are those of the magnetic state, whose order, uneven filling of the orbitals or slight distortion can give a site a gradient or an asymmetry that the structure's symmetry forbids. Where it makes a site's atoms differ, the largest is given. An NQR line leaves out the hyperfine field of that order, which would split it."], "caution": "Some of these results are doubtful; see the notes after them.", "values": {"sites": {"Ti1": {"Vzz_1e21_V_per_m2": 2.95, "asymmetry": 0.01, "isotope": "49Ti", "quadrupole_coupling_size_MHz": 17.6, "highest_NQR_line_MHz": 3.78}, "Ti2": {"Vzz_1e21_V_per_m2": 0.78, "asymmetry": 0.31, "isotope": "49Ti", "quadrupole_coupling_size_MHz": 4.67, "highest_NQR_line_MHz": 0.991}, "Rh": {"Vzz_1e21_V_per_m2": 3.81, "asymmetry": 0.27}, "Ga": {"Vzz_1e21_V_per_m2": -7.95, "asymmetry": 0.0, "Vzz_axis": "along c", "isotope": "69Ga", "quadrupole_coupling_size_MHz": 32.9, "highest_NQR_line_MHz": 16.4}}}, "structure": {"cell": {"a": 2.848, "c": 11.352}, "sites": [["Ti", "1a", 0, 0, 0], ["Ti", "2g", 0, 0, 0.3453], ["Rh", "1d", 0.5, 0.5, 0.5], ["Ga", "2h", 0.5, 0.5, 0.1714]], "relaxed_in": "r²SCAN", "starting_structure": "a calculated one from the Alexandria database"}, "ground_state": {"method": "r²SCAN", "program": "dft", "energy_above_hull_meV_per_atom": 69, "magnetic_order": "antiferromagnetic", "kind_of_order_is_decided_in_this_method": false}, "notes_on_the_results": {"notes": ["By Löwdin's projections, Ga's p orbital along the axis of Vzz holds 1.02 electrons, and the two across it 0.77 each on average. These counts move charge from anions to cations, so they compare only between sites with like neighbours, and to about 0.03 electron. In our tests such counts followed large changes of a gradient, but not always those of about 10%.", "At Ti1, Ti2 and Rh, a coarser mesh of k-points may change the gradient by up to a quarter, or by 0.04 × 10²¹ V/m² where it is small.", "The remaining notes are on the crystal's structure and ground state.", "The magnetic order is undecided, since the lowest states are too close to rank with confidence. DFT often gives a metal weak moments that the real one lacks, so this one's may not be real.", "In its magnetic order, a distortion strains the crystal by up to 0.2%, which is averaged out in the structure that is given."]}, "run_times": {"this_property": ["r²SCAN single point with electric field gradients, 2 runs (12 atoms, spin-polarised): 54 s (432 k-points) and 1.7 min (960 k-points) on 16 vCPUs (AMD EPYC).", "r²SCAN single point (12 atoms, 432 k-points, spin-polarised): 53 s on 16 vCPUs (AMD EPYC).", "Together these used 56 vCPU-minutes."]}}